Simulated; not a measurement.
{"formula": "Sb2Te", "space_group": "P-3m1", "property": "electron–phonon coupling and superconductivity", "method": {"name": "An attempt at harmonic phonons and their coupling to the electrons by linear response in PBEsol, with spin–orbit coupling, and then at the isotropic Eliashberg equations, with an assumed μ* of 0.13, the conventional value (arXiv:cond-mat/9604124), which we take at the phonons' root mean square energy", "program": "dft"}, "notes": ["The second relaxation and the linear response have no dispersion forces.", "The second relaxation has no spin–orbit coupling.", "It's in PBEsol since the DFT code's linear response in r²SCAN doesn't take spin–orbit coupling."], "caution": "Some of these results are doubtful; see the notes after them.", "values": {"electron_phonon_coupling_lambda": null, "superconducting_temperature_K": null}, "structure": {"cell": {"a": 4.31, "c": 17.787}, "sites": [["Sb", "2c", 0, 0, 0.3489], ["Sb", "2d", "1/3", "2/3", 0.11], ["Sb", "2d", "1/3", "2/3", 0.4343], ["Te", "1a", 0, 0, 0], ["Te", "2d", "1/3", "2/3", 0.7948]], "relaxed_in": "r²SCAN+rVV10", "starting_structure": "a calculated one from the Materials Project"}, "ground_state": {"method": "r²SCAN+rVV10", "program": "dft", "energy_above_hull_meV_per_atom": 6, "magnetic_order": "none"}, "notes_on_the_results": {"notes": ["No value is given. It is a semimetal or a poor metal, with a plasma energy of 0.9 eV in PBEsol, whose few carriers depend too much on the functional and the mesh.", "The run's numbers follow all the same. They may be far off.", "The DFT code relaxed the crystal again in PBEsol, where its volume is 3.5% smaller, its cell's proportions change by 3% and its atoms move by up to 0.10 Å. Linear response gave its harmonic phonons and their coupling to the electrons, with spin–orbit coupling, on a mesh that stands for a supercell 13 Å wide. The electrons' smearing of 0.4 eV, with which the phonons were calculated, can hide a weak charge-density wave.", "Coupling: λ = 0.05, with 0.03 states per eV per atom at PBEsol's Fermi level. The density of states is averaged over much less than 0.1 eV, and a mean over that range differs from it. The phonons that couple have a logarithmic mean of 7.8 meV and a root mean square of 10.7 meV, so λ⟨ω²⟩ = 5 meV². That product goes inversely as the mass of the atoms that move, so it weighs light atoms most, and compares the strength of scattering only between crystals of like masses. The highest phonon is 20.5 meV.", "Phonons under 10.9 meV give half of λ. By wavevector, the 10% of the zone that couples most strongly gives half. The three lowest of the 27 branches give 22%. By the atoms that move, Sb gives 0.03 and Te gives 0.02.", "Transition: the isotropic Eliashberg equations give none down to 0.1 K with an assumed repulsion of μ* = 0.13, or even 0.10.", "The coupling makes the electrons 1 + λ = 1.05 times as heavy, and with that their heat capacity over the temperature is γ = 0.24 mJ/(mol K²) per formula unit. The bands alone give a plasma energy of E = 0.9 eV and a Fermi speed of v = 0.53 × 10⁶ m/s, in the mean over directions. With no isotropic transition, no gap, penetration depth or coherence length is given.", "With an eighth of the points on the mesh for the Fermi surface, λ comes out 102% higher. That is usually mostly the coarser mesh's own error, and no error bar. The density of states on the mesh for the Fermi surface is 21% above the converged one, so λ is probably about as much too high. The phonons' own mesh wasn't refined. The phonons were calculated directly at none of the wavevectors that would double the primitive cell, so an instability there could be missed. Plainly interpolated, some phonons would be imaginary, and only their correction on a finer mesh of k-points makes them real, so λ is rougher than usual.", "The remaining notes are on the crystal's structure and ground state.", "The ground state's bands, in r²SCAN+rVV10, touch or overlap only slightly, and that functional can close a real gap."], "on_the_method": {"known_error": "In our tests on 11 heavy superconductors it gave 0.4 to 3.4 times the measured transition temperatures, and typically 0.8 times. Those runs had passed the checks that this one failed."}}, "run_times": {"this_property": ["PBEsol single point (9 atoms, 36 k-points): 5 s on 4 vCPUs (AMD EPYC).", "PBEsol relaxation, 2 runs (9 atoms, 8 steps): 11 s (98 k-points) and 39 s (225 k-points) on 4 vCPUs.", "PBEsol relaxation (9 atoms, 441 k-points, 5 steps): 7 s on 16 vCPUs (AMD EPYC).", "PBEsol+SOC DFPT electron–phonon coupling with its ground state, Boltzmann resistivity and Eliashberg equations (9 atoms, 243 k-points, 9-point q-mesh, 4,608-point fine k- and q-mesh): 8.3 h on 60 vCPUs (Intel Xeon).", "Together these used 500 vCPU-hours."]}}